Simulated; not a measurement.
{"formula": "CsKThBr6", "space_group": "P-31c", "property": "effective masses", "method": {"name": "r²SCAN+rVV10 without spin–orbit coupling or phonons, as the bare bands' conductivity masses, averaged over each edge's carriers at 300 K", "program": "The DFT code and BoltzTraP2 26.3.1"}, "notes": ["A carrier's mass is the harmonic mean over directions.", "The distance to the next band is the least at one k-point, among the states within 0.1 eV of the edge.", "A density-of-states mass gives the effective density of states at 300 K, and can lie under the conductivity mass where a band isn't parabolic.", "Values are capped at 50 mₑ. A heavier mass is only rough, and the interpolation's noise can make it far too light.", "In reality an actinide's 5f bands are much changed by spin–orbit coupling and by correlation, which are left out, so the figures for any edge that is made of them are only a rough guide.", "Coordinates of k are in the reciprocal axes of the conventional cell.", "The remaining notes are on the crystal's structure and ground state.", "The gap of a halide in r²SCAN+rVV10 is typically 25 to 35% too narrow, by our tests.", "With spin–orbit coupling a gap in r²SCAN+rVV10 is usually too narrow, so it needn't be nearer the real one than the gap without."], "caution": "Some of these results are doubtful; see the notes after them.", "values": {"electron_mass_mₑ": "over 50", "electron_masses_by_direction_mₑ": {"in the ab plane": "over 50", "along c": "over 50"}, "electron_density_of_states_mass_mₑ": 29, "effective_density_of_conduction_states_at_300_K_per_cm3": 4e+21, "conduction_bottom_at": "M", "distance_to_the_next_conduction_band_eV": 0.0, "hole_mass_mₑ": 11, "hole_masses_by_direction_mₑ": {"in the ab plane": 17, "along c": 6.5}, "hole_density_of_states_mass_mₑ": 13, "effective_density_of_valence_states_at_300_K_per_cm3": 1.2e+21, "valence_top_at": "near k = (0.61, −0.22, 0.37)", "distance_to_the_next_valence_band_eV": 0.0}, "structure": {"cell": {"a": 8.177, "c": 13.627}, "sites": [["Cs", "2b", 0, 0, 0], ["K", "2c", "1/3", "2/3", 0.25], ["Th", "2d", "2/3", "1/3", 0.25], ["Br", "12i", 0.0382, 0.3953, 0.6293]], "relaxed_in": "r²SCAN+rVV10", "starting_structure": "a calculated one from the Alexandria database"}, "ground_state": {"method": "r²SCAN+rVV10", "program": "dft", "energy_above_hull_meV_per_atom": 58, "magnetic_order": "none"}, "notes_on_the_results": {"notes": ["The conduction band comes within 0.02 eV of its bottom at a point near k = (0.61, −0.22, 0.37) too.", "Electrons, whose edge lies at M: 500 mₑ in the ab plane and 1200 along c, with a harmonic mean of 630. Their band comes within 0.02 eV of that edge at a point near k = (0.61, −0.22, 0.37), where the gap counts as direct. Their density-of-states mass, with all bands and valleys, is 29.4 mₑ. At the edge's own wavevector, the next band lies 0.01 eV higher. Among the states within 0.1 eV of the edge, that vertical distance falls to zero.", "With spin–orbit coupling the conduction bottom is at Γ, so the electrons' masses may differ from these.", "A check of the slopes at some points suggests that the interpolation makes the holes about 12% too heavy."], "on_the_method": {"known_error": "We have no test on bands as narrow as its electrons' and holes', whose masses depend strongly on the functional, and whose real carriers often hop as small polarons."}}, "run_times": {"this_property": ["r²SCAN+rVV10 single point with band energies, 5 runs (18 atoms, 18 k-points): from 12 s (bands at 12 k-points) to 55 s (bands at 320 k-points) on 16 vCPUs, summing to 2.1 min.", "r²SCAN+rVV10 single point with band energies (18 atoms, 18 k-points, bands at 1 k-point): 20 s on 4 vCPUs (Intel Xeon).", "BoltzTraP2, band interpolation and Boltzmann transport (18 atoms, 26 bands, 107 irreducible k-points): 4 s on 4 vCPUs (Intel Xeon).", "Together these used 36 vCPU-minutes."]}}